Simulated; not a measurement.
{"series": "A molecule parts over two of the surface's atoms (the etchant: HCl; the surface: AlN(10-10), with one OH on each top Al and one H on each top N; the atoms to which its halves are drawn: Al and OH)", "what_changes": "the proton's relay", "about": "These values are gathered from the members' own records, and the series may have further members that aren't given here. A pair of members is compared in the methods that have both. The methods disagree on it if two put it in opposite orders, each by more than any stated margin, and it's otherwise too close to tell if one is within that margin. Signs are counted likewise. A percentage is null where the mean size is within the margin. Agreement between methods doesn't show that they're right.", "quantities": [{"quantity": "the reaction energy, in eV", "methods_and_checks": ["Plane-wave PAW DFT on slabs in VASP 6.6.1, with no zero-point terms. A learned potential proposed the structures, r²SCAN+rVV10 converged them, and any other method is a single point on those. This sort of step hasn't been checked against measurements. Where 17 saddles from the same search were set against experiments, mostly for small molecules on silicon and metals, r²SCAN+rVV10's energy from the gas was off by 0.38 eV on average (70% of their mean size), and too low in 16. These checks, and any counts of repeated searches, are from calculations in our DFT code, another code. The quickest 26 of 28 steps that were searched afresh in both codes had the same sort of outcome, though in one a search found only a part of the path. Their r²SCAN+rVV10 barriers and other energies differed by a mean 0.018 eV (under 2%), and by at most 0.05 eV but for two reaction energies (0.13 and 0.28 eV), whose searches probably found different products. The other 2 weren't compared. RPBE has no dispersion term, so can put a state that dispersion binds, as it does a large adsorbed molecule, far too high. The methods' agreement is therefore also counted without it. A relay comes back unchanged, so it can't change this energy. Any differences here only show which forms of the surface and the product each case's search found."], "members": [{"member": "H₂O", "note": "Its own record lists a doubt.", "r²SCAN+rVV10": -0.17, "HSE06-D3(BJ)": -0.29, "rev-vdW-DF2": -0.17, "RPBE": -0.09}, {"member": "none", "note": "Its own record lists a doubt.", "r²SCAN+rVV10": -0.17, "HSE06-D3(BJ)": -0.29, "rev-vdW-DF2": -0.17, "RPBE": -0.09}], "agreement": {"margin": 0.03, "all methods but RPBE": {"on_each_member's_sign": {"agree": 2, "disagree": 0}, "on_each_pair's_order": {"agree": 0, "disagree": 0, "too_close_to_tell": 1}}, "all methods": {"on_each_member's_sign": {"agree": 2, "disagree": 0}, "on_each_pair's_order": {"agree": 0, "disagree": 0, "too_close_to_tell": 1}}, "HSE06-D3(BJ) against r²SCAN+rVV10": {"on_each_member's_sign": {"agree": 2, "disagree": 0}, "on_each_pair's_order": {"agree": 0, "disagree": 0, "too_close_to_tell": 1}, "mean_difference": -0.12, "mean_absolute_difference_as_percent_of_the_mean_size": 70.6, "mean_absolute_difference_in_changes_between_members_as_percent_of_their_mean_size": null}, "rev-vdW-DF2 against r²SCAN+rVV10": {"on_each_member's_sign": {"agree": 2, "disagree": 0}, "on_each_pair's_order": {"agree": 0, "disagree": 0, "too_close_to_tell": 1}, "mean_difference": 0.0, "mean_absolute_difference_as_percent_of_the_mean_size": 0.0, "mean_absolute_difference_in_changes_between_members_as_percent_of_their_mean_size": null}, "RPBE against r²SCAN+rVV10": {"on_each_member's_sign": {"agree": 2, "disagree": 0}, "on_each_pair's_order": {"agree": 0, "disagree": 0, "too_close_to_tell": 1}, "mean_difference": 0.08, "mean_absolute_difference_as_percent_of_the_mean_size": 47.1, "mean_absolute_difference_in_changes_between_members_as_percent_of_their_mean_size": null}}}]}